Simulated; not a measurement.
{"formula": "Sr2Pt4Zn3Sn", "space_group": "P-4m2", "property": "orbital make-up of the electronic states", "method": {"name": "r²SCAN, with Löwdin's projections of the states", "program": "our DFT code", "known_error": "In our tests on 61 crystals, our DFT code and VASP agreed within 0.05 eV on a centre and 1 point on a share nine times in ten, but another choice of orbitals often changes a share by 10 to 60% of itself, and typically moves a centre by 0.1 eV, or by 0.3 for an early metal's d and 0.7 for a metal's p."}, "notes": ["Our DFT code projects the states on free atoms' orbitals, made orthogonal by Löwdin's method, and our own script averages over energy, so counts and shares are approximate.", "A shell's centre is the mean energy of the middle 80% of its filled states, over all its element's atoms, and its marks are the means around their 10% and 90% points. Its count includes its share of the bonds, so a formally empty shell has one too.", "In our tests against measurement (in arXiv:1505.05245 and arXiv:2007.11150), r²SCAN put the d states of Zn and Cd 1.6 to 3.2 eV too high.", "Energies are from the Fermi level, and states are counted down to −12 eV, or −17 for Zn 3d, Sn 5s and Sn 5p. A shell may have gaps between its marks, so its centre is a mean and needn't be a level. Weight in a distant band can pull a mark far out, and the centre too.", "Densities of states are of both spins, and are converged to about 5%, except beside narrow peaks and in dips. Those at the Fermi level are averaged over about 0.1 eV, so beside a steep edge they take in its tail.", "The rest of the states lies in shells that aren't named, such as most elements' outer s, or in no orbital, as between the atoms. Most metals' empty p shells aren't projected on, so their neighbours' counts and shares take in part of that weight.", "The empty d shell of Sr is projected on for the shares, and not for the counts.", "The d shell of Sr is wide enough to take in part of the neighbours' states, so its weight at the Fermi level can be too high.", "These states are calculated without spin–orbit coupling, which would split Pt 5d and Sn 5p."], "values": {"filled_shells": {"Pt 5d": {"electrons_per_atom": 9.3, "centre_eV": -3.19, "lower_mark_eV": -5.0, "upper_mark_eV": -1.9}, "Zn 3d": {"electrons_per_atom": 10.0, "centre_eV": -7.25, "lower_mark_eV": -7.5, "upper_mark_eV": -6.7}, "Sn 5s": {"electrons_per_atom": 1.6, "centre_eV": -7.75, "lower_mark_eV": -9.8, "upper_mark_eV": -1.6}, "Sn 5p": {"electrons_per_atom": 3.0, "centre_eV": -3.62, "lower_mark_eV": -6.6, "upper_mark_eV": -0.4}}, "states_at_the_fermi_level_per_eV_per_atom": 0.33, "mean_states_per_eV_per_atom_in_ranges_from_the_fermi_level": {"−1.5 to 0 eV": 0.34, "−0.3 to 0 eV": 0.36, "0 to 0.3 eV": 0.37, "0 to 1.5 eV": 0.42}, "shares_at_the_fermi_level_percent": {"Pt 5d": 23, "Sn 5p": 19, "Sr 4d": 18, "Sn 5s": 2, "Zn 3d": 1, "the rest": 37}, "states_at_the_fermi_level_per_eV_per_atom_of_its_element": {"Sr 4d": 0.31, "Pt 5d": 0.19, "Zn 3d": 0.008, "Sn 5s": 0.058, "Sn 5p": 0.63}}, "structure": {"cell": {"a": 4.345, "c": 10.734}, "sites": [["Sr", "2g", 0, 0.5, 0.2344], ["Pt", "1a", 0, 0, 0], ["Pt", "1b", 0.5, 0.5, 0], ["Pt", "2g", 0, 0.5, 0.6392], ["Zn", "1c", 0.5, 0.5, 0.5], ["Zn", "2g", 0, 0.5, 0.8752], ["Sn", "1d", 0, 0, 0.5]], "relaxed_in": "r²SCAN", "starting_structure": "a calculated one from the Alexandria database"}, "ground_state": {"method": "r²SCAN", "program": "our DFT code", "energy_above_hull_meV_per_atom": 38, "magnetic_order": "none"}, "notes_on_the_results": {"notes": ["Within 1.5 eV of the Fermi level the density of states, per eV and atom and averaged over about 0.1 eV, is highest (0.50) at +0.65 eV. Within 1.5 eV of the Fermi level it is lowest (0.22) at −0.65 eV."]}, "run_times": {"this_property": ["Our DFT code, r²SCAN single point with density of states, 2 runs (10 atoms, 256 k-points, 1,350-point k-mesh for the density of states): 39 to 45 s each on 16 vCPUs.", "Of these, the runs added for the analysis of the shells (methods run: r²SCAN) used 12 vCPU-minutes.", "Of these, the runs added for the analysis of the Fermi level (methods run: r²SCAN) used 10 vCPU-minutes.", "A calculation may also rest on runs that weren't added for it."]}}